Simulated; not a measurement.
{"material": "amorphous Hf₉₂Ta₈ oxide", "family": "amorphous high-κ oxides", "design": {"base": "Hf", "second": "Ta", "second_percent": 8, "third": null, "third_percent": 0, "fourth": null, "fourth_percent": 0, "nitrogen": 0}, "nominal_atomic_percent": {"Hf": 30.26, "O": 67.11, "Ta": 2.63}, "method": "One cell of this glass, which learned potentials quenched from the melt and DFT then relaxed. One cell's values scatter about the glass's. Springs kept the hot anions from pairing. So fast a quench leaves more disorder than a real glass has, and the composition may really crystallise or unmix. VASP then calculated the cells in r²SCAN+rVV10 at one k-point, without spin. A cell counts as relaxed if no force is over 0.15 eV/Å. A learned potential proposes how the ions follow a strain or a field, and directions in which it slides are pinned. That can leave one cell's modulus a fifth too high. The moduli are Voigt's averages, an upper bound. Neighbours are counted within 1.32 times the cation's usual distance to its three nearest anions, and their means are over the cations. The mean bond length averages each kind of bond's median. The formation energy is from the elements' crystals and molecules, whose runs had their own cutoff and k-meshes, with no correction. The electrons' responses are plain r²SCAN's. The spectrum is of independent electrons on a finer mesh, with the empty bands raised by HSE06's shift. Tauc's line is fitted where α is 30,000 to 200,000 per cm, and no gap is given where it ends well below the cells' lowest transitions. The index is at 633 nm, from ε∞ in a finite field, with that spectrum's dispersion.", "check_against_measurements": {"summary": "Against measurements on dense films and bulk glasses of oxides and oxynitrides, this method's mean error, and its root-mean-square error in a change, were: density 1% low and 5% (45 cases); Young's modulus 18% low and 21% (29 cases); index 1% high and 3% (34 cases); dielectric constant κ 3% low and 37% (76 cases); Tauc gap 13% low and 23% (31 cases, and 1 with no value). Over amorphous materials of all sorts, they were 1% high and 2% for 50 bond lengths, and 1% high and 13% for 53 coordination numbers. No formation energy or thermal conductivity was compared.", "properties": {"density": {"bar": "met", "least_change_taken_as_resolved": "12%"}, "Young's modulus": {"bar": "missed, with an error in a change of 21% (23% among films), against a bar of 11% and 64% for predicting no change", "least_change_taken_as_resolved": "26%"}, "refractive index": {"bar": "missed, with an error in a change of 4.1% among films, against a bar of 3.5% and 19% for predicting no change", "least_change_taken_as_resolved": "7%"}, "dielectric constant κ": {"bar": "missed, with an error in a change of 37% (45% among films), against a bar of 15% and 90% for predicting no change", "least_change_taken_as_resolved": "57%"}, "Tauc gap": {"bar": "missed, with an error in a change of 23%, against a bar of 9% and 39% for predicting no change", "least_change_taken_as_resolved": "26%"}, "mean bond length": {"bar": "missed, with an error in a change of 2.7% among films, against a bar of 2% and 22% for predicting no change", "least_change_taken_as_resolved": "4%"}, "mean coordination number": {"bar": "missed, with an error in a change of 13% (15% among films), against a bar of 10% and 69% for predicting no change", "least_change_taken_as_resolved": "17%"}}}, "atoms_in_the_cell": {"Hf": 31, "O": 67, "Ta": 2}, "density_g_per_cm3": 9.046, "youngs_modulus_gpa": 123.873, "mean_coordination": 6.212, "mean_bond_length_angstrom": 2.092, "formation_energy_ev_per_atom": -3.656, "bulk_modulus_gpa": 106.618, "shear_modulus_gpa": 47.412, "failures": [], "structure_from_the_learned_potential": {"cubic_cell_side_angstrom": 10.892, "positions_angstrom": {"Hf": [[5.581, 4.042, 2.718], [1.862, 9.454, 2.123], [4.331, 1.336, 1.861], [9.343, 9.302, 5.914], [0.579, 7.41, 4.237], [8.737, 3.193, 3.333], [9.555, 0.387, 2.233], [1.784, 0.66, 9.854], [4.66, 0.504, 7.746], [6.867, 1.309, 5.343], [6.039, 8.944, 6.309], [7.176, 3.019, 8.312], [4.151, 3.146, 10.034], [2.771, 4.377, 4.297], [10.316, 6.548, 1.169], [2.838, 8.74, 8.504], [9.668, 2.624, 10.522], [0.578, 6.707, 7.336], [4.19, 5.814, 7.841], [0.696, 1.374, 4.926], [5.117, 7.377, 2.963], [7.79, 6.672, 7.979], [10.541, 9.106, 9.323], [7.017, 5.161, 0.216], [3.383, 6.373, 0.425], [9.73, 3.943, 6.477], [1.233, 3.972, 0.959], [9.721, 1.017, 7.737], [3.441, 10.026, 4.877], [2.137, 3.36, 7.314], [7.746, 8.371, 0.723]], "O": [[3.193, 4.328, 0.524], [0.52, 0.112, 3.072], [3.17, 1.569, 0.319], [10.324, 3.062, 4.706], [1.589, 5.875, 4.865], [6.871, 6.59, 3.706], [3.633, 10.421, 9.328], [0.498, 7.984, 2.257], [7.968, 1.201, 8.893], [0.913, 2.555, 10.432], [7.53, 10.214, 5.496], [3.053, 1.924, 8.482], [0.341, 8.315, 6.104], [7.932, 4.779, 7.495], [4.974, 8.529, 4.589], [1.104, 7.708, 9.081], [3.342, 7.854, 1.779], [3.418, 10.691, 2.86], [6.629, 2.749, 3.953], [3.89, 9.427, 6.878], [3.835, 7.196, 9.589], [9.312, 9.849, 7.882], [8.514, 1.185, 3.679], [7.833, 7.729, 6.142], [8.674, 9.594, 1.948], [5.762, 7.098, 7.374], [5.091, 0.252, 5.5], [9.542, 3.066, 8.492], [1.4, 6.039, 0.715], [5.364, 3.054, 0.942], [2.126, 0.26, 5.676], [8.475, 1.079, 0.523], [3.625, 4.546, 6.375], [9.68, 7.337, 8.293], [0.6, 4.68, 7.419], [4.077, 2.788, 3.245], [5.31, 5.795, 1.207], [1.346, 10.085, 0.3], [7.801, 3.531, 10.271], [5.601, 4.411, 9.151], [7.36, 9.64, 10.117], [9.965, 5.944, 3.172], [5.888, 0.372, 1.123], [8.296, 4.548, 4.853], [6.061, 8.428, 1.674], [8.266, 6.461, 1.196], [2.679, 7.002, 7.249], [0.416, 2.109, 6.991], [7.219, 6.77, 9.861], [3.004, 4.484, 8.885], [6.158, 10.172, 7.865], [1.281, 10.111, 8.427], [2.154, 2.796, 5.354], [1.533, 3.825, 2.846], [8.344, 2.208, 6.51], [10.232, 4.612, 0.348], [10.141, 0.224, 5.771], [9.833, 8.162, 0.031], [7.533, 4.209, 2.035], [2.126, 8.705, 4.084], [5.837, 2.143, 6.981], [4.355, 5.466, 3.573], [5.561, 1.609, 9.467], [10.496, 0.621, 9.631], [9.912, 6.016, 5.973], [9.481, 8.16, 4.23], [10.025, 2.476, 1.816]], "Ta": [[6.937, 0.491, 10.444], [8.555, 6.41, 4.465]]}}, "structure_relaxed_by_dft": {"cubic_cell_side_angstrom": 10.855, "positions_angstrom": {"Hf": [[5.576, 4.056, 2.73], [1.864, 9.407, 2.104], [4.335, 1.34, 1.865], [9.322, 9.258, 5.9], [0.572, 7.367, 4.213], [8.734, 3.197, 3.313], [9.538, 0.386, 2.195], [1.778, 0.666, 9.813], [4.619, 0.524, 7.693], [6.858, 1.3, 5.313], [6.011, 8.934, 6.299], [7.143, 3.022, 8.27], [4.129, 3.131, 10.012], [2.773, 4.337, 4.301], [10.264, 6.514, 1.168], [2.84, 8.713, 8.489], [9.62, 2.619, 10.455], [0.577, 6.701, 7.319], [4.176, 5.798, 7.832], [0.71, 1.367, 4.89], [5.076, 7.361, 2.957], [7.757, 6.664, 7.959], [10.511, 9.111, 9.32], [6.978, 5.132, 0.218], [3.352, 6.314, 0.432], [9.696, 3.943, 6.453], [1.191, 3.913, 0.985], [9.697, 1.014, 7.687], [3.425, 9.984, 4.853], [2.115, 3.357, 7.308], [7.704, 8.332, 0.702]], "O": [[3.159, 4.273, 0.553], [0.537, 0.113, 3.061], [3.155, 1.546, 0.332], [10.308, 3.052, 4.696], [1.576, 5.833, 4.85], [6.809, 6.507, 3.685], [3.63, 10.394, 9.309], [0.483, 7.96, 2.242], [7.96, 1.219, 8.862], [0.921, 2.56, 10.345], [7.515, 10.182, 5.487], [3.049, 1.918, 8.46], [0.35, 8.288, 6.071], [7.891, 4.781, 7.46], [4.963, 8.503, 4.584], [1.104, 7.698, 9.073], [3.316, 7.823, 1.762], [3.412, 10.656, 2.847], [6.637, 2.742, 3.93], [3.888, 9.403, 6.857], [3.814, 7.162, 9.571], [9.286, 9.825, 7.856], [8.511, 1.181, 3.649], [7.793, 7.695, 6.105], [8.654, 9.559, 1.921], [5.741, 7.102, 7.381], [5.083, 0.247, 5.473], [9.506, 3.074, 8.441], [1.383, 5.977, 0.784], [5.349, 3.056, 0.946], [2.127, 0.26, 5.682], [8.438, 1.091, 0.518], [3.616, 4.536, 6.364], [9.644, 7.337, 8.249], [0.593, 4.681, 7.396], [4.097, 2.784, 3.269], [5.275, 5.778, 1.205], [1.307, 10.017, 0.271], [7.758, 3.512, 10.22], [5.57, 4.423, 9.13], [7.363, 9.599, 10.05], [9.922, 5.892, 3.163], [5.873, 0.365, 1.106], [8.268, 4.52, 4.847], [6.032, 8.416, 1.679], [8.221, 6.436, 1.212], [2.673, 6.991, 7.223], [0.422, 2.106, 6.976], [7.197, 6.755, 9.843], [2.981, 4.481, 8.877], [6.139, 10.179, 7.853], [1.286, 10.09, 8.376], [2.17, 2.764, 5.367], [1.536, 3.724, 2.87], [8.319, 2.2, 6.479], [10.177, 4.59, 0.313], [10.115, 0.217, 5.733], [9.784, 8.108, 0.018], [7.521, 4.183, 2.011], [2.12, 8.663, 4.067], [5.811, 2.144, 6.938], [4.308, 5.461, 3.546], [5.543, 1.629, 9.42], [10.453, 0.61, 9.601], [9.879, 6.011, 5.947], [9.444, 8.128, 4.202], [10.047, 2.473, 1.784]], "Ta": [[6.91, 0.484, 10.378], [8.505, 6.39, 4.46]]}}, "run_times": ["melt and quench on the learned potential PET-MAD-S 1.6 (with VASP's single points, to correct its pressure), 6 runs (100 to 101 atoms): 3,128 to 9,384 s each on 4 vCPUs (AMD EPYC, Intel Xeon).", "r²SCAN+rVV10 relaxation in VASP, 6 runs (100 to 101 atoms): 362 to 1,089 s each on 16 vCPUs (AMD EPYC).", "r²SCAN response to a field in VASP, 4 runs (100 to 101 atoms): 879 to 1,934 s each on 16 vCPUs (AMD EPYC, Intel Xeon).", "r²SCAN+rVV10 force constants in VASP, 4 runs (100 to 101 atoms): 587 to 951 s each on 16 vCPUs (AMD EPYC, Intel Xeon).", "r²SCAN+rVV10 elastic constants in VASP, 6 runs (100 to 101 atoms): 887 to 1,395 s each on 16 vCPUs (AMD EPYC, Intel Xeon).", "HSE06 levels in VASP, 4 runs (100 to 101 atoms): 216 to 419 s each on 16 vCPUs (AMD EPYC, Intel Xeon).", "r²SCAN optical spectrum in VASP, 4 runs (100 to 101 atoms): 643 to 1,176 s each on 16 vCPUs (AMD EPYC, Intel Xeon)."]}